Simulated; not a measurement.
{"formula": "HfZn2", "space_group": "P6_3/mmc", "property": "shifts of the vibrations at Γ with pressure", "method": {"name": "harmonic modes at Γ, from force constants by displacements in r²SCAN, in cells with 2% less and more volume, with the shape and atoms relaxed, in the same magnetic order", "program": "The DFT code, with our own scripts for the modes and their slopes", "known_error": "In our only test on a metal, Sb, the slope was nearly twice the measured one, while in 14 insulators without moments, half of 62 measured slopes, all under 10 cm⁻¹ per GPa, were met within 0.4."}, "notes": ["A Grüneisen parameter is −d ln ν/d ln V, and a slope is that times the frequency over the bulk modulus, both at zero pressure and 0 K.", "Under 50 cm⁻¹ neither a Grüneisen parameter nor a slope counts as a value, since a small error in the forces can change them much.", "In our tests, two codes' Grüneisen parameters differed by up to 0.15 for lines above 170 cm⁻¹, and mostly by up to 0.4 for those from 90 to 150, and none under 90 was compared. For a line near 90 cm⁻¹ that pressure softens fast, they were −5.9 and −4.4.", "In our tests on 20 non-magnetic metals in r²SCAN, 1.5 times the k-points along each axis changed the highest line's Grüneisen parameter by 3% or less in 18, and by 10 and 14% in the other two.", "The k-points can move a metal's low modes far: in our tests a denser mesh raised one by half in one metal, and made a large imaginary one real in another.", "The values leave out spin–orbit coupling.", "The remaining notes are on the crystal's structure and ground state.", "r²SCAN can give a metal moments that are too large, or that the real one lacks, and can choose the wrong order."], "caution": "Some of these results are doubtful; see the notes after them.", "values": {"highest_mode_slope_cm-1_per_GPa": 4.0, "highest_mode_gruneisen_parameter": 1.8, "least_gruneisen_parameter_of_modes_from_50_cm-1": 1.2, "modes": [{"frequency_cm-1": 50, "symmetry": "E2u", "allowed_in": "neither Raman nor infrared", "gruneisen_parameter": null, "slope_cm-1_per_GPa": null, "kinetic_energy_and_motion": "Hf 62%, Zn 38%"}, {"frequency_cm-1": 51, "symmetry": "E2g", "allowed_in": "Raman", "gruneisen_parameter": 1.3, "slope_cm-1_per_GPa": 0.6, "kinetic_energy_and_motion": "Hf 61%, Zn 39%"}, {"frequency_cm-1": 83, "symmetry": "B2u", "allowed_in": "neither Raman nor infrared", "gruneisen_parameter": 1.7, "slope_cm-1_per_GPa": 1.2, "kinetic_energy_and_motion": "Hf 72%, Zn 28%"}, {"frequency_cm-1": 84, "symmetry": "E1g", "allowed_in": "Raman", "gruneisen_parameter": 1.4, "slope_cm-1_per_GPa": 0.9, "kinetic_energy_and_motion": "Hf 87%"}, {"frequency_cm-1": 85, "symmetry": "B1g", "allowed_in": "neither Raman nor infrared", "gruneisen_parameter": 1.7, "slope_cm-1_per_GPa": 1.2, "kinetic_energy_and_motion": "Hf 77%, Zn 23%"}, {"frequency_cm-1": 95, "symmetry": "E1u", "allowed_in": "infrared", "gruneisen_parameter": 1.6, "slope_cm-1_per_GPa": 1.2, "kinetic_energy_and_motion": "Hf 53%, Zn 47%"}, {"frequency_cm-1": 105, "symmetry": "A2u", "allowed_in": "infrared", "gruneisen_parameter": 1.2, "slope_cm-1_per_GPa": 1.0, "kinetic_energy_and_motion": "Hf 97%"}, {"frequency_cm-1": 108, "symmetry": "E2u", "allowed_in": "neither Raman nor infrared", "gruneisen_parameter": 1.8, "slope_cm-1_per_GPa": 1.6, "kinetic_energy_and_motion": "Zn 54%, Hf 46%"}, {"frequency_cm-1": 108, "symmetry": "B1u", "allowed_in": "neither Raman nor infrared", "gruneisen_parameter": 2.0, "slope_cm-1_per_GPa": 1.7, "kinetic_energy_and_motion": "Zn 100%"}, {"frequency_cm-1": 109, "symmetry": "A2g", "allowed_in": "neither Raman nor infrared", "gruneisen_parameter": 2.0, "slope_cm-1_per_GPa": 1.7, "kinetic_energy_and_motion": "Zn 100%"}, {"frequency_cm-1": 112, "symmetry": "E2g", "allowed_in": "Raman", "gruneisen_parameter": 1.8, "slope_cm-1_per_GPa": 1.7, "kinetic_energy_and_motion": "Hf 88%"}, {"frequency_cm-1": 113, "symmetry": "B1g", "allowed_in": "neither Raman nor infrared", "gruneisen_parameter": 1.5, "slope_cm-1_per_GPa": 1.4, "kinetic_energy_and_motion": "Hf 84%, Zn 16%"}, {"frequency_cm-1": 114, "symmetry": "A1u", "allowed_in": "neither Raman nor infrared", "gruneisen_parameter": 1.9, "slope_cm-1_per_GPa": 1.8, "kinetic_energy_and_motion": "Zn 100%"}, {"frequency_cm-1": 114, "symmetry": "B1u", "allowed_in": "neither Raman nor infrared", "gruneisen_parameter": 1.9, "slope_cm-1_per_GPa": 1.8, "kinetic_energy_and_motion": "Zn 100%"}, {"frequency_cm-1": 115, "symmetry": "B2u", "allowed_in": "neither Raman nor infrared", "gruneisen_parameter": 1.5, "slope_cm-1_per_GPa": 1.4, "kinetic_energy_and_motion": "Hf 92%"}, {"frequency_cm-1": 116, "symmetry": "E2u", "allowed_in": "neither Raman nor infrared", "gruneisen_parameter": 1.9, "slope_cm-1_per_GPa": 1.8, "kinetic_energy_and_motion": "Zn 54%, Hf 46%"}, {"frequency_cm-1": 117, "symmetry": "E1g", "allowed_in": "Raman", "gruneisen_parameter": 1.9, "slope_cm-1_per_GPa": 1.8, "kinetic_energy_and_motion": "Hf 91%"}, {"frequency_cm-1": 117, "symmetry": "E1u", "allowed_in": "infrared", "gruneisen_parameter": 1.8, "slope_cm-1_per_GPa": 1.8, "kinetic_energy_and_motion": "Zn 83%, Hf 17%"}, {"frequency_cm-1": 121, "symmetry": "A1g", "allowed_in": "Raman", "gruneisen_parameter": 1.9, "slope_cm-1_per_GPa": 1.9, "kinetic_energy_and_motion": "Hf 100%"}, {"frequency_cm-1": 123, "symmetry": "E1g", "allowed_in": "Raman", "gruneisen_parameter": 2.0, "slope_cm-1_per_GPa": 2.0, "kinetic_energy_and_motion": "Zn 82%, Hf 18%"}, {"frequency_cm-1": 128, "symmetry": "E2u", "allowed_in": "neither Raman nor infrared", "gruneisen_parameter": 1.8, "slope_cm-1_per_GPa": 1.9, "kinetic_energy_and_motion": "Zn 73%, Hf 27%"}, {"frequency_cm-1": 129, "symmetry": "A1g", "allowed_in": "Raman", "gruneisen_parameter": 1.7, "slope_cm-1_per_GPa": 1.8, "kinetic_energy_and_motion": "Hf 100%"}, {"frequency_cm-1": 132, "symmetry": "E2g", "allowed_in": "Raman", "gruneisen_parameter": 1.8, "slope_cm-1_per_GPa": 2.0, "kinetic_energy_and_motion": "Zn 58%, Hf 42%"}, {"frequency_cm-1": 133, "symmetry": "A2u", "allowed_in": "infrared", "gruneisen_parameter": 1.8, "slope_cm-1_per_GPa": 2.0, "kinetic_energy_and_motion": "Zn 60%, Hf 40%"}, {"frequency_cm-1": 133, "symmetry": "E1u", "allowed_in": "infrared", "gruneisen_parameter": 1.9, "slope_cm-1_per_GPa": 2.1, "kinetic_energy_and_motion": "Zn 74%, Hf 26%"}, {"frequency_cm-1": 136, "symmetry": "E1u", "allowed_in": "infrared", "gruneisen_parameter": 1.8, "slope_cm-1_per_GPa": 1.9, "kinetic_energy_and_motion": "Zn 60%, Hf 40%"}, {"frequency_cm-1": 137, "symmetry": "B1g", "allowed_in": "neither Raman nor infrared", "gruneisen_parameter": 2.1, "slope_cm-1_per_GPa": 2.3, "kinetic_energy_and_motion": "Zn 62%, Hf 38%"}, {"frequency_cm-1": 141, "symmetry": "B2u", "allowed_in": "neither Raman nor infrared", "gruneisen_parameter": 1.9, "slope_cm-1_per_GPa": 2.1, "kinetic_energy_and_motion": "Zn 67%, Hf 33%"}, {"frequency_cm-1": 144, "symmetry": "E2u", "allowed_in": "neither Raman nor infrared", "gruneisen_parameter": 2.1, "slope_cm-1_per_GPa": 2.5, "kinetic_energy_and_motion": "Zn 87%"}, {"frequency_cm-1": 148, "symmetry": "E2g", "allowed_in": "Raman", "gruneisen_parameter": 2.0, "slope_cm-1_per_GPa": 2.5, "kinetic_energy_and_motion": "Zn 94%"}, {"frequency_cm-1": 161, "symmetry": "E1u", "allowed_in": "infrared", "gruneisen_parameter": 2.1, "slope_cm-1_per_GPa": 2.7, "kinetic_energy_and_motion": "Zn 99%"}, {"frequency_cm-1": 163, "symmetry": "A2u", "allowed_in": "infrared", "gruneisen_parameter": 2.0, "slope_cm-1_per_GPa": 2.7, "kinetic_energy_and_motion": "Zn 97%"}, {"frequency_cm-1": 171, "symmetry": "E1g", "allowed_in": "Raman", "gruneisen_parameter": 2.05, "slope_cm-1_per_GPa": 2.9, "kinetic_energy_and_motion": "Zn 96%"}, {"frequency_cm-1": 174, "symmetry": "E2u", "allowed_in": "neither Raman nor infrared", "gruneisen_parameter": 2.02, "slope_cm-1_per_GPa": 2.9, "kinetic_energy_and_motion": "Zn 97%"}, {"frequency_cm-1": 180, "symmetry": "A1g", "allowed_in": "Raman", "gruneisen_parameter": 1.82, "slope_cm-1_per_GPa": 2.7, "kinetic_energy_and_motion": "Zn 100%"}, {"frequency_cm-1": 195, "symmetry": "E1u", "allowed_in": "infrared", "gruneisen_parameter": 1.92, "slope_cm-1_per_GPa": 3.1, "kinetic_energy_and_motion": "Zn 96%"}, {"frequency_cm-1": 197, "symmetry": "B2u", "allowed_in": "neither Raman nor infrared", "gruneisen_parameter": 1.88, "slope_cm-1_per_GPa": 3.0, "kinetic_energy_and_motion": "Zn 97%"}, {"frequency_cm-1": 200, "symmetry": "E2u", "allowed_in": "neither Raman nor infrared", "gruneisen_parameter": 1.94, "slope_cm-1_per_GPa": 3.2, "kinetic_energy_and_motion": "Zn 97%"}, {"frequency_cm-1": 201, "symmetry": "E2g", "allowed_in": "Raman", "gruneisen_parameter": 1.87, "slope_cm-1_per_GPa": 3.1, "kinetic_energy_and_motion": "Zn 98%"}, {"frequency_cm-1": 203, "symmetry": "E1u", "allowed_in": "infrared", "gruneisen_parameter": 1.89, "slope_cm-1_per_GPa": 3.1, "kinetic_energy_and_motion": "Zn 98%"}, {"frequency_cm-1": 215, "symmetry": "B1g", "allowed_in": "neither Raman nor infrared", "gruneisen_parameter": 1.89, "slope_cm-1_per_GPa": 3.3, "kinetic_energy_and_motion": "Zn 98%"}, {"frequency_cm-1": 216, "symmetry": "A2u", "allowed_in": "infrared", "gruneisen_parameter": 1.87, "slope_cm-1_per_GPa": 3.3, "kinetic_energy_and_motion": "Zn 98%"}, {"frequency_cm-1": 256, "symmetry": "B2u", "allowed_in": "neither Raman nor infrared", "gruneisen_parameter": 1.79, "slope_cm-1_per_GPa": 3.8, "kinetic_energy_and_motion": "Zn 100%"}, {"frequency_cm-1": 265, "symmetry": "A2u", "allowed_in": "infrared", "gruneisen_parameter": 1.83, "slope_cm-1_per_GPa": 4.0, "kinetic_energy_and_motion": "Zn 100%"}, {"frequency_cm-1": 266, "symmetry": "A1g", "allowed_in": "Raman", "gruneisen_parameter": 1.79, "slope_cm-1_per_GPa": 3.9, "kinetic_energy_and_motion": "Zn 100%"}, {"frequency_cm-1": 273, "symmetry": "B2u", "allowed_in": "neither Raman nor infrared", "gruneisen_parameter": 1.8, "slope_cm-1_per_GPa": 4.0, "kinetic_energy_and_motion": "Zn 100%"}], "bulk_modulus_GPa": 122, "percent_change_of_axes_for_1_percent_of_volume": {"a": 0.33, "c": 0.33}}, "structure": {"cell": {"a": 5.163, "c": 16.761}, "sites": [["Hf", "4e", 0, 0, 0.0921], ["Hf", "4f", "1/3", "2/3", 0.1562], ["Zn", "4f", "1/3", "2/3", 0.627], ["Zn", "6g", 0.5, 0, 0], ["Zn", "6h", 0.8384, 0.6768, 0.25]], "relaxed_in": "r²SCAN", "starting_structure": "a calculated one from the Materials Project"}, "ground_state": {"method": "r²SCAN", "program": "dft", "energy_above_hull_meV_per_atom": 0, "magnetic_order": "ferromagnetic"}, "notes_on_the_results": {"notes": ["If it's really a metal, free electrons largely hide the infrared lines.", "A separate calculation of its harmonic spectrum, by frozen waves, found no imaginary mode at its own wavevectors."]}, "run_times": {"this_property": ["r²SCAN relaxation in a fixed cell, 5 runs (24 atoms, 300 k-points, spin-polarised): from 37 s (1 step) to 89 s (3 steps) on 16 vCPUs (AMD EPYC), summing to 5.0 min.", "r²SCAN finite-difference Γ-point phonons with their ground state, 3 runs (24 atoms, 300 k-points, spin-polarised): 55 to 69 min each on 16 vCPUs (Intel Xeon), summing to 3.1 h.", "Together these used 51 vCPU-hours."]}}